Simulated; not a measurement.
{"formula": "Ca4Bi2O", "space_group": "I4/mmm", "property": "point defect", "of": {"defect": "interstitial Bi"}, "method": {"name": "HSE06 supercell at one k-point, with the atoms held where r²SCAN+rVV10 left them after a search in PBEsol, and corrected for its size", "program": "VASP 6.6.1, with our DFT code for the band gap and the permittivities, and pydefect 0.10.1 for the correction", "known_error": "This sort of defect wasn't checked systematically, but donors' levels deeper than 0.1 eV were 0.3 eV from measured ones on average, and anion vacancies' 0.5 eV."}, "notes": ["Charges from −1 to −3 were calculated, in a supercell of 49 atoms whose images lie 10.5 Å apart. There, at one mean-value k-point, away from Γ, VASP relaxed eleven defect structures with PBEsol, and then, with r²SCAN+rVV10, the best at each charge that the defect held. A relaxation stops, often at its first step in the second functional, once it is predicted to gain under 4 meV more in the first or 8 meV in the second, and that gain is counted. One that runs out of steps may have up to 50 meV left. The size correction (after Kumagai and Oba) uses a static permittivity of 18 to 44 by axis.", "Only its likeliest places were calculated, so a lower one may have been missed. Only the nearest neighbours are listed, so longer bonds may be left out.", "The remaining notes are on the crystal's structure and ground state.", "Without spin–orbit coupling, the gap in r²SCAN+rVV10 of a compound of Pb, Bi or Po can be far wider than the real one, as it is in PbTe and Bi₂Te₃.", "With spin–orbit coupling a gap in r²SCAN+rVV10 is usually too narrow, so it needn't be nearer the real one than the gap without."], "caution": "Some of these results are doubtful; see the notes after them.", "values": {"host_band_gap_eV": 1.43, "stable_charges": null, "transition_levels": [{"charges": "0/-1", "above_valence_band_eV": null, "below_conduction_band_eV": null}]}, "structure": {"cell": {"a": 4.715, "c": 16.432}, "sites": [["Ca", "4c", 0, 0.5, 0], ["Ca", "4e", 0, 0, 0.1632], ["Bi", "4e", 0, 0, 0.3594], ["O", "2a", 0, 0, 0]], "relaxed_in": "r²SCAN+rVV10", "starting_structure": "a calculated one from the Materials Project"}, "ground_state": {"method": "r²SCAN+rVV10", "program": "our DFT code", "energy_above_hull_meV_per_atom": 0, "magnetic_order": "none"}, "notes_on_the_results": {"notes": ["VASP then ran HSE06 on one of the defect's structures and on the perfect cell, with the atoms held. Those are the states that were stable in r²SCAN or might become so, and the hybrid hasn't tested any other charge. The valence-band top is the perfect cell's highest level, moved by r²SCAN's step from its k-point to the true top, and the gap of 1.4 eV is HSE06's by our DFT code. These values leave out spin–orbit coupling, which narrows the ground state's gap by 0.52 eV.", "The study in r²SCAN has these doubts. A separate search, for the crystal's doping limits, found this defect lower, with a formation energy at the valence-band top of 2.12 eV at a charge of +3, 2.26 eV at +2 and 2.44 eV at +1. So which charges are stable isn't settled, nor is any level or energy that this undercuts. The hybrid ran only on its structures, so a level beside a charge of +3, +2, +1, 0 and −1 isn't settled here either.", "As the Fermi level rises through the gap, the defect's charge seems to go from 0 to −1. (0/−1) isn't settled: at a charge of 0, not every starting structure settled in the search for a distortion that traps its hole. It isn't known whether the defect can turn positive.", "Counting from the valence-band top, the study from r²SCAN+rVV10's energies, in the same gap, has (0/−1) not settled.", "At a charge of −1, it has 2 Bi at 2.89 to 3.44 Å and 6 Ca at 2.95 to 3.51 Å, and one Bi atom has moved 1.5 Å away from it."]}, "run_times": {"this_property": ["Our DFT code, r²SCAN single point, 2 runs (7 atoms): 5 s (75 k-points) and 6 s (243 k-points) on 4 vCPUs (AMD EPYC).", "Our DFT code, r²SCAN single point with band energies, 4 runs (7 atoms): from 5 s (75 k-points, bands at 12 k-points) to 8 s (75 k-points, bands at 39 k-points) on 4 vCPUs (AMD EPYC), summing to 25 s.", "Our DFT code, HSE06 single point with band energies (7 atoms, 147 k-points, bands at 3 k-points): 61 s on 16 vCPUs (AMD EPYC).", "Our DFT code, r²SCAN DFPT Γ-point phonons, permittivity and Born charges with their ground state (7 atoms, 147 k-points, 1,176-point k-mesh for the density and further k-points of its own for the field's response): 82 s on 16 vCPUs (AMD EPYC).", "Our DFT code, r²SCAN DFPT Γ-point phonons with their ground state (7 atoms, 512 k-points): 41 s on 16 vCPUs (AMD EPYC).", "pydefect, finite-size charge corrections, 21 runs: 2 to 4 s each on 4 vCPUs, summing to 57 s.", "Its runs, timed or not, include those on the perfect crystal, and the semilocal search for the defect's structures."]}}